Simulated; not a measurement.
{"material": "Hf0.5Zr0.5O2, as a (101) film at +3% biaxial strain", "wanted": "its permittivity, stiffness and piezoelectric constants", "series": ["Hf0.5Zr0.5O2, in a cell of 32 formula units, as a film at +3% strain: the film's plane changes", "Hf0.5Zr0.5O2, in a cell of 32 formula units, as a (101) film: the strain changes", "Fluorite oxides, in a cell of 32 formula units, as a (101) film at +3% strain: the host changes"], "method": "Plane-wave PAW DFT in our DFT code, at 0 K, in a neutral periodic cell of 32 formula units, Hf16Zr16O64, with a smooth cutoff centred at 570 eV (510 in HSE06). Structures were searched with the learned potential PET-MAD, and relaxed on the forces of r²SCAN+rVV10. The cations are in one fixed quasi-random arrangement. The film is a bulk cell with no surfaces, whose plane is held at this strain from the same composition's stress-free polar phase (positive is tensile). It can stretch and shear out of that plane. The other phases are clamped to that plane, each in the lowest of the orientations that fit it best. One that wasn't found may last in an orientation that fits less well. Values in r²SCAN, PBEsol and LDA are each relaxed again in that functional, on its own lattice. Gaps are between the last filled and the first empty level on four k-points that include Γ, after a search for lower electronic states, and HSE06's are on the r²SCAN+rVV10 structures. Optical permittivities and Born charges are by perturbation theory, on k-points that our DFT code refines. The ions' harmonic response, the stiffness and the Berry phases are by finite differences on the k-point (¼, ¼, ¼).", "definitions": "Permittivities are relative and at fixed strain, stiffnesses are at fixed field, and piezoelectric constants are the proper ones. All are those of one domain, with no part from moving walls, hopping defects or a change of phase. Axes 1, 2 and 3 are x, y and z, which lie along or near each cell's a, b and c. In the polar phase a is the long axis, and c points along the polarisation as counted from the fluorite structure. The tetragonal phase has a cell like the fluorite's, and its fourfold axis is that of its largest shift, which is usually a. d33f is along the normal of the film, with the plane across it clamped. A mean is a third of the trace. Stiffnesses are the slopes of the stress in the strained state, and C13 is that of σ3. The effective polar frequency is that at which one vibration with all the Born charges' strength would give the ions' part of the permittivity. The shifts are means along axis 3, for a field or a strain along it, and linearity is tested only there. Coordinations are Hoppe's effective ones.", "known_errors": ["Mean errors of r²SCAN+rVV10 against measurements at room temperature, with marks that were set beforehand: monoclinic and polar fluorites' static permittivity, 17% on 4 values (mark 25%); bulk yttria-stabilised zirconia's static permittivity, 21% on 4 values (mark 20%) and 44% on 1 change with doping, which misses; doped tetragonal and cubic films' static permittivity, 41% on 6 values (mark 25%), which misses; yttria-stabilised zirconia's optical permittivity, 9% on 1 value (mark 10%).", "For HfO2 and its alloys alone, the sizes were off by these amounts: static permittivity −31 to +145% (8 values).", "For ZrO2 and its alloys alone, the sizes were off by these amounts: static permittivity −11 to +27% (6 values); optical permittivity +9% (1 value).", "Laboratories differ by up to about half on these permittivities. Stiffnesses, piezoelectric constants, strained films and uncompensated vacancies weren't checked against measurements.", "Against denser k-meshes, in one or two doped cells, the semilocal permittivities, stiffnesses and e33 moved by 0.2% at most, and the shears' e by under 2%, but the one k-point splits tetragonal HfO2's two equal principal values by up to 6%.", "In 16 polar cells VASP, along our DFT code's patterns of shifts, differed on average by 2.9% in the ions' part of ε33, 3.7% in e33 and 0.6% in C33.", "In 3 doped hafnias, the standard deviation between two or three quasi-random arrangements was 0 to 2% in the monoclinic phase's mean static permittivity, 1 to 5% in the polar one's, 18 to 39% in the tetragonal one's and 7 to 43% in e33.", "In 5 doped zirconias, the standard deviation between two or three quasi-random arrangements was 0 to 1% in the monoclinic phase's mean static permittivity, 1 to 10% in the polar one's, 2 to 7% in the tetragonal one's and 3 to 32% in e33."], "doubts": ["Some of these results are doubtful; see the notes after them."], "phases": {"polar orthorhombic (Pca2₁)": {"mean_static_permittivity": {"r²SCAN+rVV10": 28.1, "r²SCAN": 31.1, "PBEsol": 30.1, "LDA": 27.2}, "static_permittivity_normal_to_the_film": {"r²SCAN+rVV10": 25.3, "r²SCAN": 29.0, "PBEsol": 26.8, "LDA": 24.2}, "static_permittivity_11_22_33": {"r²SCAN+rVV10": [21.0, 31.5, 31.9], "r²SCAN": [20.9, 33.3, 39.2], "PBEsol": [22.3, 34.1, 33.8], "LDA": [21.5, 31.2, 29.0]}, "mean_optical_permittivity": {"r²SCAN+rVV10": 4.89, "r²SCAN": 4.85, "PBEsol": 5.32, "LDA": 5.33}, "e33_C_per_m2": {"r²SCAN+rVV10": -2.29, "r²SCAN": -3.5, "PBEsol": -2.31, "LDA": -1.86}, "e31_C_per_m2": {"r²SCAN+rVV10": -3.95, "r²SCAN": -6.56, "PBEsol": -3.99, "LDA": -2.57}, "e32_C_per_m2": {"r²SCAN+rVV10": -2.5, "r²SCAN": -4.16, "PBEsol": -2.58, "LDA": -1.81}, "e15_C_per_m2": {"r²SCAN+rVV10": -0.46, "r²SCAN": -0.69, "PBEsol": -0.47, "LDA": -0.27}, "e24_C_per_m2": {"r²SCAN+rVV10": 0.73, "r²SCAN": 0.65, "PBEsol": 0.8, "LDA": 0.89}, "d33f_pm_per_V": {"r²SCAN+rVV10": -2.18, "r²SCAN": -2.74, "PBEsol": -2.07, "LDA": -1.41}, "C11_C22_C33_GPa": {"r²SCAN+rVV10": [239, 372, 366], "r²SCAN": [104, 318, 338], "PBEsol": [230, 354, 350], "LDA": [315, 394, 375]}, "C23_C13_C12_GPa": {"r²SCAN+rVV10": [98, 52, 56], "r²SCAN": [62, -10, -27], "PBEsol": [95, 53, 53], "LDA": [116, 89, 99]}, "C44_C55_C66_GPa": {"r²SCAN+rVV10": [77, 39, 99], "r²SCAN": [74, -20, 87], "PBEsol": [71, 32, 93], "LDA": [77, 59, 108]}, "gap_eV": {"r²SCAN+rVV10": 4.42, "r²SCAN": 4.47, "PBEsol": 3.89, "LDA": 3.87, "HSE06": 5.56}, "lattice_constants_A": {"r²SCAN+rVV10": [5.272, 5.191, 5.075], "r²SCAN": [5.296, 5.202, 5.083], "PBEsol": [5.261, 5.185, 5.066], "LDA": [5.208, 5.147, 5.03]}, "what_explains_them_in_r²SCAN+rVV10": {"angles_deg": [89.9, 93.1, 89.9], "volume_per_cation_site_A3": 34.67, "density_g_per_cm3": 7.992, "by_element": {"Hf": {"coordination": 6.6, "bond_A": 2.145, "bader_charge_e": 2.74, "mean_born_charge_e": 5.25, "shift_against_O_pm_per_MV_per_cm": 1.07, "shift_against_O_pm_per_percent_of_strain": -1.43}, "Zr": {"coordination": 6.5, "bond_A": 2.154, "bader_charge_e": 2.69, "mean_born_charge_e": 5.34, "shift_against_O_pm_per_MV_per_cm": 1.22, "shift_against_O_pm_per_percent_of_strain": -1.6}, "O": {"coordination": 3.3, "bond_A": 2.151, "bader_charge_e": -1.36, "mean_born_charge_e": -2.65}}, "mean_stress_in_the_plane_GPa": 9.3, "anions'_mean_polar_shift_A": 0.244, "effective_polar_frequency_per_cm": 269, "ions'_part_of_the_permittivity_33": {"linear": 27.0, "between fields of ±1 MV/cm": 27.1}, "with_the_ions_clamped": {"e33_C_per_m2": 0.6, "C33_GPa": 424}, "ions'_part_of_e33_C_per_m2": {"linear": -2.89, "between strains of ±0.5%": -2.9}}}, "tetragonal (P4₂/nmc)": {"orientation": "It has its fourfold axis at about 45° to the film's normal.", "mean_static_permittivity": {"r²SCAN+rVV10": 27.4, "r²SCAN": 25.9, "PBEsol": 27.5, "LDA": 28.8}, "static_permittivity_normal_to_the_film": {"r²SCAN+rVV10": 24.3, "r²SCAN": 24.1, "PBEsol": 24.7, "LDA": 24.6}, "static_permittivity's_principal_values": {"r²SCAN+rVV10": [18.9, 30.7, 32.6], "r²SCAN": [18.6, 29.0, 30.1], "PBEsol": [20.0, 30.1, 32.3], "LDA": [20.3, 31.0, 35.0]}, "mean_optical_permittivity": {"r²SCAN+rVV10": 4.85, "r²SCAN": 4.81, "PBEsol": 5.26, "LDA": 5.3}, "gap_eV": {"r²SCAN+rVV10": 4.7, "r²SCAN": 4.71, "PBEsol": 4.17, "LDA": 4.21, "HSE06": 5.87}, "lattice_constants_A": {"r²SCAN+rVV10": [5.055, 5.191, 5.207], "r²SCAN": [5.061, 5.202, 5.231], "PBEsol": [5.046, 5.185, 5.194], "LDA": [5.015, 5.147, 5.134]}, "share_of_Hf_and_Zr_with_eight_bonds_of_those_that_vacancies_allow": {"r²SCAN+rVV10": 0.38, "r²SCAN": 0.16, "PBEsol": 0.19, "LDA": 0.47}, "what_explains_them_in_r²SCAN+rVV10": {"angles_deg": [90.1, 94.1, 90.1], "volume_per_cation_site_A3": 34.07, "density_g_per_cm3": 8.132, "by_element": {"Hf": {"coordination": 6.3, "bond_A": 2.122, "bader_charge_e": 2.73, "mean_born_charge_e": 5.21, "shift_against_O_pm_per_MV_per_cm": 0.54}, "Zr": {"coordination": 6.5, "bond_A": 2.145, "bader_charge_e": 2.69, "mean_born_charge_e": 5.31, "shift_against_O_pm_per_MV_per_cm": 0.59}, "O": {"coordination": 3.3, "bond_A": 2.138, "bader_charge_e": -1.36, "mean_born_charge_e": -2.63}}, "mean_stress_in_the_plane_GPa": 2.5, "anions'_mean_tetragonal_shift_along_a_b_c_A": [0.03, 0.01, 0.3], "effective_polar_frequency_per_cm": 272, "ions'_part_of_the_permittivity_33": {"linear": 14.4, "between fields of ±1 MV/cm": 14.4}}}, "monoclinic (P2₁/c)": {"orientation": "It has its long axis (when stress-free) at about 45° to the film's normal, its twofold axis in the film's plane and the normal within its obtuse angle.", "mean_static_permittivity": {"r²SCAN+rVV10": 18.7, "r²SCAN": 19.0, "PBEsol": 19.6, "LDA": 18.7}, "static_permittivity_normal_to_the_film": {"r²SCAN+rVV10": 20.2, "r²SCAN": 20.5, "PBEsol": 20.9, "LDA": 19.9}, "static_permittivity's_principal_values": {"r²SCAN+rVV10": [15.9, 19.1, 21.2], "r²SCAN": [15.8, 19.7, 21.6], "PBEsol": [16.3, 20.1, 22.4], "LDA": [15.8, 19.0, 21.2]}, "mean_optical_permittivity": {"r²SCAN+rVV10": 4.85, "r²SCAN": 4.82, "PBEsol": 5.26, "LDA": 5.27}, "gap_eV": {"r²SCAN+rVV10": 4.68, "r²SCAN": 4.65, "PBEsol": 4.11, "LDA": 4.15, "HSE06": 5.8}, "lattice_constants_A": {"r²SCAN+rVV10": [5.132, 5.191, 5.011], "r²SCAN": [5.16, 5.202, 5.019], "PBEsol": [5.129, 5.185, 5.0], "LDA": [5.074, 5.147, 4.966]}, "what_explains_them_in_r²SCAN+rVV10": {"angles_deg": [90.0, 95.6, 90.0], "volume_per_cation_site_A3": 33.22, "density_g_per_cm3": 8.342, "by_element": {"Hf": {"coordination": 6.7, "bond_A": 2.117, "bader_charge_e": 2.72, "mean_born_charge_e": 5.21, "shift_against_O_pm_per_MV_per_cm": 0.53}, "Zr": {"coordination": 6.7, "bond_A": 2.128, "bader_charge_e": 2.68, "mean_born_charge_e": 5.28, "shift_against_O_pm_per_MV_per_cm": 0.56}, "O": {"coordination": 3.4, "bond_A": 2.12, "bader_charge_e": -1.35, "mean_born_charge_e": -2.62}}, "mean_stress_in_the_plane_GPa": -7.6, "effective_polar_frequency_per_cm": 354, "ions'_part_of_the_permittivity_33": {"linear": 15.7, "between fields of ±1 MV/cm": 15.7}}}}, "changes": {"from": "Hf0.5Zr0.5O2, as a (101) film at 0% biaxial strain", "the polar phase's static permittivity normal to the film": {"r²SCAN+rVV10": 3.3, "r²SCAN": 6.4, "PBEsol": 3.8, "LDA": 2.5, "methods_agree_on_the_sign": "yes"}, "the polar phase's e33, in C/m²": {"r²SCAN+rVV10": -0.77, "r²SCAN": -2.12, "PBEsol": -0.87, "LDA": -0.24, "methods_agree_on_the_sign": "yes"}, "the polar phase's d33 with its plane clamped, in pm/V": {"r²SCAN+rVV10": 1.53, "r²SCAN": 1.37, "PBEsol": 1.65, "LDA": 1.77, "methods_agree_on_the_sign": "yes"}, "the tetragonal phase's static permittivity normal to the film, with its fourfold axis at about 45° to the film's normal": {"r²SCAN+rVV10": -24.1, "r²SCAN": -35.7, "PBEsol": -26.3, "LDA": -14.1, "methods_agree_on_the_sign": "yes"}}, "r²SCAN+rVV10_structure_of_the_polar_phase": {"cell_A": [[10.54, 0.015, -0.285], [0.0, 10.382, 0.0], [-0.275, 0.015, 10.145]], "fractional_positions": {"Hf": "0.9848 0.9903 0.0013; 0.9852 0.9894 0.5019; 0.0156 0.7546 0.2497; 0.9848 0.4894 0.5008; 0.0154 0.2538 0.7484; 0.7352 0.7592 0.5015; 0.7349 0.2600 0.5015; 0.5161 0.7527 0.7479; 0.5156 0.7531 0.2483; 0.4845 0.4904 0.0010; 0.4847 0.4900 0.5012; 0.5153 0.2546 0.7488; 0.2658 0.9953 0.2485; 0.2348 0.7609 0.0021; 0.2354 0.7599 0.5016; 0.2349 0.2599 0.0011", "Zr": "0.0149 0.7532 0.7481; 0.9863 0.4906 0.0020; 0.0150 0.2521 0.2480; 0.7644 0.9977 0.7477; 0.7648 0.9960 0.2496; 0.7356 0.7598 0.0018; 0.7642 0.4962 0.7479; 0.7642 0.4970 0.2488; 0.7356 0.2603 0.0019; 0.4850 0.9904 0.0014; 0.4855 0.9892 0.5024; 0.5137 0.2538 0.2489; 0.2637 0.9966 0.7490; 0.2645 0.4971 0.7479; 0.2646 0.4979 0.2479; 0.2353 0.2588 0.5012", "O": "0.8581 0.8636 0.8756; 0.8865 0.8588 0.6238; 0.8592 0.8598 0.3757; 0.8881 0.8591 0.1253; 0.9332 0.5944 0.8270; 0.8238 0.5942 0.5752; 0.9345 0.5945 0.3269; 0.8220 0.5942 0.0760; 0.8586 0.3613 0.8743; 0.8867 0.3577 0.6242; 0.8574 0.3618 0.3762; 0.8867 0.3596 0.1250; 0.9334 0.0953 0.8271; 0.8221 0.0938 0.5745; 0.9341 0.0927 0.3280; 0.8231 0.0939 0.0768; 0.6067 0.8875 0.8749; 0.6370 0.8877 0.6255; 0.6086 0.8867 0.3759; 0.6362 0.8892 0.1259; 0.6834 0.6564 0.8266; 0.5738 0.6532 0.5774; 0.6835 0.6567 0.3276; 0.5717 0.6540 0.0782; 0.6072 0.3891 0.8753; 0.6361 0.3892 0.6248; 0.6079 0.3882 0.3765; 0.6356 0.3911 0.1247; 0.6823 0.1568 0.8268; 0.5727 0.1547 0.5781; 0.6836 0.1561 0.3282; 0.5727 0.1547 0.0774; 0.3570 0.8612 0.8760; 0.3865 0.8563 0.6252; 0.3579 0.8604 0.3754; 0.3858 0.8584 0.1259; 0.4340 0.5945 0.8266; 0.3231 0.5936 0.5744; 0.4344 0.5945 0.3270; 0.3224 0.5950 0.0749; 0.3583 0.3613 0.8749; 0.3875 0.3585 0.6244; 0.3584 0.3622 0.3747; 0.3865 0.3595 0.1232; 0.4329 0.0952 0.8262; 0.3217 0.0927 0.5756; 0.4331 0.0927 0.3266; 0.3215 0.0950 0.0775; 0.1077 0.8885 0.8765; 0.1364 0.8893 0.6246; 0.1085 0.8886 0.3762; 0.1366 0.8916 0.1257; 0.1837 0.6560 0.8289; 0.0744 0.6532 0.5767; 0.1837 0.6576 0.3271; 0.0729 0.6562 0.0785; 0.1082 0.3874 0.8751; 0.1354 0.3895 0.6247; 0.1073 0.3881 0.3752; 0.1377 0.3895 0.1246; 0.1832 0.1568 0.8272; 0.0720 0.1531 0.5785; 0.1836 0.1544 0.3262; 0.0722 0.1555 0.0744"}}, "notes_on_the_results": {"doubts": ["The methods disagree widely on the polar phase's e33, in C/m²: from -3.5 to -1.86.", "In every method the tetragonal cell has distorted with the cell's own period, and only 16 to 47% of the Hf and Zr that could have eight bonds keep them. That can halve its permittivity."]}, "run_times": ["one phase's search with PET-MAD, and its r²SCAN+rVV10 relaxations in our DFT code, 3 runs (96 atoms): 60 to 85 s each on 4 vCPUs (AMD EPYC).", "one phase's r²SCAN+rVV10 relaxations in our DFT code as a clamped film, with starts and steps from PET-MAD, 3 runs (96 atoms): 66 to 297 s each on 8 vCPUs (Intel Xeon).", "r²SCAN+rVV10 relaxations and responses to fields and strains, for 3 phases, in our DFT code (96 atoms): 3,602 s on 16 vCPUs (AMD EPYC).", "the phases relaxed again in r²SCAN, in our DFT code, with steps from PET-MAD (96 atoms): 532 s on 8 vCPUs (Intel Xeon).", "r²SCAN relaxations and responses to fields and strains, for 3 phases, in our DFT code (96 atoms): 4,578 s on 16 vCPUs (Intel Xeon).", "the phases relaxed again in PBEsol, in our DFT code, with steps from PET-MAD (96 atoms): 168 s on 8 vCPUs (Intel Xeon).", "PBEsol relaxations and responses to fields and strains, for 3 phases, in our DFT code (96 atoms): 1,839 s on 16 vCPUs (Intel Xeon).", "the phases relaxed again in LDA, in our DFT code, with steps from PET-MAD (96 atoms): 144 s on 8 vCPUs (Intel Xeon).", "LDA relaxations and responses to fields and strains, for 3 phases, in our DFT code (96 atoms): 1,022 s on 16 vCPUs (AMD EPYC).", "HSE06 single points in our DFT code, with a search for lower electronic states (96 atoms): 2,290 s on 16 vCPUs (Intel Xeon)."]}